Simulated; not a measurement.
{"formula": "MgIr2Ga", "space_group": "P4/mmm", "property": "relaxed structure and formation energy", "method": {"name": "r²SCAN", "program": "our DFT code", "known_error": "On alloys and other crystals with few anions or none in our tests, it missed measured formation enthalpies by 0.05 eV per atom and volumes by 1.5% on average. Its competing phases and elements may have used any of our builds. Put on one zero, their energies agreed within 0.13 meV per atom in nine of ten, but about one magnetic run in fifty ended in another state."}, "notes": ["A learned potential took the relaxation's first steps, and DFT finished it. No distortion of lower symmetry was looked for, except any that an order of spins or orbitals brings, so the crystal may be unstable against one.", "The values with spin–orbit coupling rest on a further run, with no atom moved. All the others leave it out. In our tests on six compounds, our DFT code and VASP differed by 0.01 eV per atom on average in the coupling's effect on the formation energy.", "In our tests the cohesive energies of 22 transition metals missed by 0.4 eV per atom on average, and a compound carries its elements' errors in proportion.", "The states at the Fermi level are averaged over about 0.1 eV.", "The formation energy is relative to hcp Mg, fcc Ir and α-Ga."], "structure": {"cell": {"a": 3.046, "c": 6.124}, "sites": [["Mg", "1a", 0, 0, 0], ["Ir", "2h", 0.5, 0.5, 0.2636], ["Ga", "1b", 0, 0, 0.5]], "relaxed_in": "r²SCAN", "before_relaxation": {"source": "a calculated one from the Open Quantum Materials Database", "space_group": "P4/mmm", "cell": {"a": 3.073, "c": 6.175}, "sites": [["Mg", "1a", 0, 0, 0], ["Ir", "2h", 0.5, 0.5, 0.2631], ["Ga", "1b", 0, 0, 0.5]]}}, "values": {"formation_energy_eV_per_atom": -0.502, "energy_above_hull_meV_per_atom": 8, "cohesive_energy_eV_per_atom": 5.2, "band_gap_eV": 0.0, "states_at_fermi_level_per_eV_per_atom": 0.22, "unenhanced_sommerfeld_coefficient_mJ_per_K2_per_mol_of_atoms": 0.52, "density_g_per_cm3": 13.99, "volume_Å3_per_atom": 14.2, "magnetic_order": "none", "formation_energy_with_spin_orbit_eV_per_atom": -0.473, "band_gap_with_spin_orbit_eV": 0.0, "states_at_fermi_level_with_spin_orbit_per_eV_per_atom": 0.26, "dimensions_of_bonding": 3, "is_polar": false, "nearest_neighbours_Å": {"Ir–Ga": 2.59, "Mg–Ir": 2.69}, "neighbours": {"Mg": "8 Ir at 2.69 Å, 4 Mg at 3.05 Å and 2 Ga at 3.06 Å", "Ir": "4 Ga at 2.59 Å, 4 Mg at 2.69 Å and 5 Ir (1 at 2.90 and 4 at 3.05 Å)", "Ga": "8 Ir at 2.59 Å, 4 Ga at 3.05 Å and 2 Mg at 3.06 Å"}, "lowest_mixture_of_other_formulas": [{"formula": "MgIr4Ga3", "space_group": "R-3m", "share_of_atoms": 0.545, "formation_energy_eV_per_atom": -0.534, "structure_is_by_analogy": true}, {"formula": "Mg2Ir3", "space_group": "C2/m", "share_of_atoms": 0.227, "formation_energy_eV_per_atom": -0.377, "structure_is_from": "the Materials Project"}, {"formula": "Mg2Ir2Ga", "space_group": "P4/mbm", "share_of_atoms": 0.227, "formation_energy_eV_per_atom": -0.523, "structure_is_from": "OQMD"}], "energy_above_that_mixture_meV_per_atom": -6}, "notes_on_the_results": {"notes": ["The hull is built from a list of measured and predicted phases of these elements, in the same method. Most of those were relaxed by a learned potential and then loosely by DFT, which in a few left the potential's cell as it was. Where a further search of such a phase's structure and magnetic order ended lower and lowers the hull, that result counts.", "The crystal lies 8 meV per atom above another structure of this formula, one from the Materials Project in space group Fm-3m. That structure has a formation energy of −0.510 eV per atom and 14.0 Å³ per atom, and is listed with 4 atoms in its primitive cell. On its own mesh of k-points, that structure's gap is zero in r²SCAN.", "No lower state came from starting with parallel spins."]}, "run_times": {"relaxation_and_ground_state": ["The learned potential PET-MAD, first guess at the structure, which DFT may not use (4 atoms): 12 s on 4 vCPUs (AMD EPYC).", "Our DFT code, r²SCAN single point, 4 runs (4 atoms): from 6 s (192 k-points, spin-polarised) to 7 s (512 k-points, spin-polarised, light settings) on 4 vCPUs, summing to 26 s.", "Our DFT code, r²SCAN relaxation (4 atoms, 648 k-points, 5 steps): 9 s on 4 vCPUs (AMD EPYC).", "Our DFT code, r²SCAN relaxation (4 atoms, 3,584 k-points, 5 steps): 9 s on 16 vCPUs (AMD EPYC).", "Our DFT code, r²SCAN single point with band energies (4 atoms, 810 k-points, bands at 337 k-points): 14 s on 4 vCPUs (Intel Xeon).", "Our DFT code, r²SCAN single point with density of states (4 atoms, 2,744 k-points): 30 s on 4 vCPUs (AMD EPYC).", "Our DFT code, r²SCAN+SOC single point with density of states (4 atoms, 2,744 k-points): 13 s on 16 vCPUs (AMD EPYC).", "Together these used 12 vCPU-minutes."]}}